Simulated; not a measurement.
{"step": "CH3CCH* → CH3CC* + H*", "face": "Ti₅Si₃(0001)", "about": "Part of a network of reactions for the thermal atomic layer deposition of Ti5Si3 on itself. The slab was cut from the crystal at rev-vdW-DF2's lattice (a = 7.444, c = 5.105 Å), and is 7.7 Å thick, with its lowest 53% of atoms held and Si and Ti outermost. In rev-vdW-DF2 it had the lowest surface energy of 13 endings of 3 low-index faces that aren't polar, each in its smallest cell, at chemical potentials midway between those of the film's equilibria with its two neighbouring solids. It's a magnet in rev-vdW-DF2, with up to 0.3 μB on an atom, and the learned potentials that proposed its structures take no spin. In rev-vdW-DF2's tests of this slab with Cl, CO and an adatom, a finer k-mesh than the energies' moved an energy of adsorption by up to 0.005 eV (0.2%), and more held layers by 0.08 eV (3.8%), where the percentages are of those energies' mean size. The moments lie in the slab's held underside, and the calculated crystal has none. They vary by a few μB a cell with the method and the k-mesh, at little cost in energy. r²SCAN+rVV10 would make the clean slab a stronger magnet, and 10 meV an atom lower than without spin, but that state isn't used.", "method": "Plane-wave PAW DFT in our DFT code. rev-vdW-DF2 made the structures and vibrations, from starts that learned potentials proposed, and r²SCAN+rVV10, optB88-vdW and RPBE are single points on those structures. optB88-vdW is close kin to rev-vdW-DF2, so their agreement shows little, and RPBE has no dispersion, so it binds large fragments too weakly. A star marks what is adsorbed. Each fragment is alone in its cell on a clean face, where a film that grows is crowded and rough. Energies are electronic, with no zero-point energy unless they say so. The slab is Ti54Si36, with its lowest 48 atoms held, in a cell of 1.44 nm² by 25 Å, with a dipole correction. Its k-mesh is 2×2 shifted for structures and 3×3 shifted for energies, which are extrapolated from a Gaussian smearing of 0.2 eV. Each energy had a search for lower electronic states. rev-vdW-DF2's also tested for a magnet, and the other methods have spin only where it found one. Wavenumbers are with the slab held still, so by the reduced mass the stretch of a bond to one of its atoms is too low, by up to about half where that atom is much the lighter. Reactants and products are each at their lowest found, and apart, from runs that aren't among those timed here. Free molecules and solids were relaxed in rev-vdW-DF2 too, in cells and meshes of their own, and each method has one cutoff for them and the slab. Atoms count as bonded within 1.22 times the sum of their covalent radii plus 0.1 Å, and hollows of different stacking aren't told apart.", "search": "The learned potential PET-MAD began 18 scans and 40 guesses with the bonds half made, and refined the lowest, which it also tried at 24 other places. Another learned potential climbed from 32 copies of the lowest tops. DFT tried 1 of the lowest paths, and a lower one may exist. Moves between sites and conformers are taken to be faster than the step. One calculator jumped between all these structures, which is the likely cause of any warning on its trajectory's energy.", "known_errors": ["Against 15 barriers of small molecules on Ru, Rh, Ir and NiAl, derived from measurements (three are those of functionals that match molecular beams, one of them RPBE), the mean absolute error was 0.41 eV (46% of the mean size) in rev-vdW-DF2, 0.50 (55%) in r²SCAN+rVV10, 0.35 (39%) in optB88-vdW and 0.16 (18%) in RPBE. On average rev-vdW-DF2 put the 7 from the gas 0.56 eV (77%) too low, the 5 splittings on the surface 0.29 eV (31%) too low and the 3 recombinations 0.28 eV (22%) too high. In rev-vdW-DF2, 29 differences between them of over 0.2 eV (0.87 on average) were 58% off, and 86% had the right sign. So rev-vdW-DF2 missed our pass mark (0.2 eV and 25%, with differences under 50% off and 85% right in sign). RPBE met it. Trends between faces are barely tested. No measured case had a halogen, a precursor or a large ligand, or was on Mo or a silicide.", "A random 162 steps were searched again on PET-MAD alone, about three times as hard and from another seed. In rev-vdW-DF2 its top was over 0.1 eV lower (about 14% of a typical barrier) in 24, and that much higher in 11. Only 10 of the lower ones were converged saddles that lead to the products, and those were at most 0.5 eV lower.", "As a test of the program alone, VASP made r²SCAN+rVV10 single points on the same structures for 1099 steps of smaller fragments without spin. Its barriers differed from our DFT code's by a mean 0.004 eV (0.6% of their mean size), and by at most 0.03."], "outcome": "The top is a saddle that was converged on DFT's forces, with a negative curvature along its mode. DFT relaxations from its two sides gave the structures before and after it. Those could stop at 0.05 eV/Å, so either may be a shelf and no true minimum.", "top_above_the_reactants_eV": {"rev-vdW-DF2": 1.16, "r²SCAN+rVV10": 1.24, "optB88-vdW": 1.19, "RPBE": 1.11, "range": "0.13 eV, 11% of their mean size (0.08 eV without RPBE)"}, "top_above_the_free_molecule_eV": {"rev-vdW-DF2": -3.16, "r²SCAN+rVV10": -3.33, "optB88-vdW": -2.99, "RPBE": -2.08, "range": "1.25 eV, 43% of their mean size (0.34 eV without RPBE)", "signs": "agree"}, "reaction_energy_eV": {"rev-vdW-DF2": -0.51, "r²SCAN+rVV10": -0.55, "optB88-vdW": -0.52, "RPBE": -0.52, "range": "0.04 eV, 8% of their mean size (0.04 eV without RPBE)", "signs": "agree"}, "rates": {"about": "By transition-state theory, at kT/h over the highest in free energy of the top and the two sides, with no tunnelling, diffusion or count of equivalent paths. Where two fragments meet, a constant is per site, and is to be multiplied by both coverages. The adsorbate's atoms vibrate harmonically on a rigid slab, with imaginary modes and those under 50 cm⁻¹ raised to that, which understates the entropy of what is loosely bound.", "°C": [200, 300, 400], "forward": {"rev-vdW-DF2_zero_point_change_to_the_top_eV": -0.16, "rev-vdW-DF2_prefactor_over_the_top_at_300_°C_per_s": "5.7e+13", "log10_rate_constant_per_s": {"rev-vdW-DF2": [3.0, 4.9, 6.3], "r²SCAN+rVV10": [2.1, 4.3, 5.7], "optB88-vdW": [2.7, 4.7, 6.1], "RPBE": [3.6, 5.4, 6.7], "range": [1.5, 1.1, 1.0], "range_without_RPBE": [0.9, 0.6, 0.6]}}, "backward": {"rev-vdW-DF2_zero_point_change_to_the_top_eV": -0.06, "rev-vdW-DF2_prefactor_over_the_top_at_300_°C_per_s": "1.1e+13", "log10_rate_constant_per_s": {"rev-vdW-DF2": [-4.3, -1.2, 1.0], "r²SCAN+rVV10": [-5.5, -2.2, 0.1], "optB88-vdW": [-4.6, -1.5, 0.7], "RPBE": [-3.8, -0.8, 1.3], "range": [1.7, 1.4, 1.2], "range_without_RPBE": [1.2, 1.0, 0.9]}}, "from_the_gas": {"about": "Of an ideal gas that is trapped at every collision, and then either leaves or takes this step, on 15 sites a nm².", "collisions_per_site_and_s_at_10_Pa": [13000.0, 12000.0, 11000.0], "log10_chance_per_collision": {"rev-vdW-DF2": [0.0, 0.0, 0.0], "r²SCAN+rVV10": [0.0, 0.0, 0.0], "optB88-vdW": [0.0, 0.0, 0.0], "RPBE": [0.0, 0.0, 0.0], "range": [0.0, 0.0, 0.0], "range_without_RPBE": [0.0, 0.0, 0.0]}}}, "in_rev-vdW-DF2": {"apart": {"CH3CCH*": "C to 1 Si and 2 Ti; C to 3 Ti; C to 1 Ti", "CH3CC*": "C to 3 Ti; C to 1 Si and 2 Ti", "H*": "H to 3 Ti"}, "along_the_path": {"before": {"eV_against_the_top_on_the_structures_mesh": -1.04, "parting_C1–H2_Å": 1.12, "bonded": "C to 3 Ti; C to 1 Si and 2 Ti"}, "top": {"eV_against_the_top_on_the_structures_mesh": 0.0, "parting_C1–H2_Å": 1.55, "bonded": "C to 3 Ti; H to 1 Si and 2 Ti; C to 1 Si and 2 Ti"}, "after": {"eV_against_the_top_on_the_structures_mesh": -0.12, "parting_C1–H2_Å": 2.08, "bonded": "C to 3 Ti; H to 1 Si and 2 Ti; C to 1 Si and 2 Ti"}}, "at_the_top": {"bonds_to_the_slab_Å": {"C1–Ti(s)": [2.0, 2.14, 2.21], "H2–Si(s)": [1.88], "H2–Ti(s)": [1.89, 2.05], "C3–Si(s)": [2.0], "C3–Ti(s)": [2.29, 2.3]}, "own_bonds_Å": {"C1–C3": 1.4, "C3–C4": 1.52, "C4–H5": 1.1, "C4–H6": 1.1, "C4–H7": 1.1}, "bader_charge_e": "not given, as its basins were doubtful", "work_function_eV": {"clean": 4.54, "with_it": 4.41}, "d_band_centre_of_the_bonded_atoms_when_clean_eV": 0.95, "moment_of_the_cell_μB": {"clean": 2.07, "with_it": 0.8}, "largest_move_of_a_slab_atom_Å": 0.26, "wavenumbers_cm-1": "861i 56 120 182 319 359 380 514 595 825 922 983 1040 1272 1312 1356 1422 1426 2922 2984 2997", "structure_Å": "C1 0.00 0.00 0.98; H2 1.33 -0.79 0.95; C3 0.05 1.34 1.36; C4 0.06 1.83 2.80; H5 0.85 1.32 3.37; H6 0.25 2.92 2.86; H7 -0.90 1.62 3.28; Ti(s) 0.04 -1.67 -0.10; Ti(s) -1.57 0.85 -0.20; Ti(s) 1.65 0.86 -0.20; Si(s) 2.64 -1.55 -0.17; Si(s) 0.04 2.82 0.01"}}, "notes": ["No barrier was sought between the gas and its adsorbed state."], "doubts": ["Some of these results are doubtful; see the notes after them."], "notes_on_the_results": {"doubts": ["CH3CCH* has no spin in r²SCAN+rVV10, which would make the slab a stronger magnet. Its energy includes rev-vdW-DF2's change with spin less the clean slab's, of -0.01 eV.", "CH3CCH* had the program's warning on its electronic state: unconfirmed state.", "CH3CC* has no spin in r²SCAN+rVV10, which would make the slab a stronger magnet. Its energy includes rev-vdW-DF2's change with spin less the clean slab's, of -0.01 eV.", "CH3CC* had the program's warning on its electronic state: unconfirmed state.", "H* has no spin in r²SCAN+rVV10, which would make the slab a stronger magnet. Its energy includes rev-vdW-DF2's change with spin less the clean slab's, of -0.03 eV.", "H* had the program's warning on its electronic state: changed order, unconfirmed state.", "The top has no spin in r²SCAN+rVV10, which would make the slab a stronger magnet. Its energy includes rev-vdW-DF2's change with spin less the clean slab's, of -0.01 eV.", "The top had the program's warning on its electronic state: unconfirmed state."]}, "run_times": ["a search for a fragment's poses with the learned potential PET-MAD (97 atoms): 584 s on 16 vCPUs (AMD EPYC).", "a search for a step's saddles with the learned potential PET-MAD (97 atoms): 1,695 s on 16 vCPUs (Intel Xeon).", "rev-vdW-DF2 search for a saddle and its ends in our DFT code, with the learned potential PET-MAD choosing the steps (97 atoms): 1,207 s on 16 vCPUs (AMD EPYC).", "rev-vdW-DF2 relaxation of a slab in our DFT code (90 atoms): 360 s on 16 vCPUs (AMD EPYC).", "rev-vdW-DF2 single point on a slab in our DFT code, with a search for lower electronic states, 5 runs (90 to 97 atoms): 38 to 9,352 s each on 16 vCPUs (AMD EPYC, Intel Xeon).", "r²SCAN+rVV10 single point on a slab in our DFT code, with a search for lower electronic states, 2 runs (90 to 97 atoms): 231 to 334 s each on 16 vCPUs (AMD EPYC, Intel Xeon).", "optB88-vdW single point on a slab in our DFT code, with a search for lower electronic states, 2 runs (90 to 97 atoms): 889 to 1,927 s each on 16 vCPUs (AMD EPYC, Intel Xeon).", "RPBE single point on a slab in our DFT code, with a search for lower electronic states, 2 runs (90 to 97 atoms): 1,167 to 1,175 s each on 16 vCPUs (AMD EPYC).", "searches for saddles and their ends with a learned potential, and not DFT (97 atoms): 20 s on one shared H100.", "rev-vdW-DF2 force constants of an adsorbate by finite differences in our DFT code, 2 runs (97 atoms): 820 to 2,471 s each on 16 vCPUs (AMD EPYC, Intel Xeon)."]}